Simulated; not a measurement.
{"fragment": "CHCHCHCHCHCH2CHC", "formula": "C8H8", "face": "θ-CuAl₂(001)", "about": "Part of a network of reactions for the thermal atomic layer deposition of CuAl2 on itself. The slab was cut from the crystal at rev-vdW-DF2's lattice (a = 6.044, c = 4.870 Å), and is 7.1 Å thick, with its lowest 55% of atoms held and Al outermost. In rev-vdW-DF2 it had the lowest surface energy of 29 endings of 9 low-index faces that aren't polar, each in its smallest cell, at chemical potentials midway between those of the film's equilibria with its two neighbouring solids. In rev-vdW-DF2's tests of this slab with Cl, CO and an adatom, a finer k-mesh than the energies' moved an energy of adsorption by up to 0.07 eV (5.8%), a wider cell (where the site was the same) by 0.02 eV (1.8%), and more held layers by 0.10 eV (8.0%), where the percentages are of those energies' mean size. The film is taken to be this form of the crystal, though it may grow in another, or be amorphous.", "method": "Plane-wave PAW DFT. rev-vdW-DF2 made the structures and vibrations, from starts that learned potentials proposed, and r²SCAN+rVV10, optB88-vdW and RPBE are single points on those structures. optB88-vdW is close kin to rev-vdW-DF2, so their agreement shows little, and RPBE has no dispersion, so it binds large fragments too weakly. A star marks what is adsorbed. Each fragment is alone in its cell on a clean face, where a film that grows is crowded and rough. Energies are electronic, with no zero-point energy unless they say so. The slab is Al64Cu24, with its lowest 48 atoms held, in a cell of 1.46 nm² by 25 Å, with a dipole correction. Its k-mesh is 3×3 for structures and 3×3 for energies, which are extrapolated from a Gaussian smearing of 0.2 eV. Each energy had a search for lower electronic states. rev-vdW-DF2's also tested for a magnet, and the other methods have spin only where it found one. Free molecules and solids were relaxed in rev-vdW-DF2 too, in cells and meshes of their own, and each method has one cutoff for them and the slab. Atoms count as bonded within 1.22 times the sum of their covalent radii plus 0.1 Å, and hollows of different stacking aren't told apart. Wavenumbers are with the slab held still, so by the reduced mass the stretch of a bond to one of its atoms is too low, by up to about half where that atom is much the lighter.", "search": "The learned potential PET-MAD relaxed 112 starts, which were made by docking it at random sites. It then tried 96 changes to the lowest. Another learned potential relaxed 144 more starts. DFT relaxed 4 of the proposed structures.", "known_errors": ["Against 9 binding energies of H, O and small molecules on Ru, Rh and Ir, derived from measurements, the mean absolute error was 0.33 eV (29% of the mean size) in rev-vdW-DF2, 0.49 (43%) in r²SCAN+rVV10, 0.33 (29%) in optB88-vdW and 0.29 (25%) in RPBE. In rev-vdW-DF2, all of them were too strong. RPBE's error is mostly that of NH₃ and two alkanes, which it binds too weakly or not at all. In rev-vdW-DF2, 7 differences between them of over 0.2 eV (0.61 on average) were 25% off, and 100% had the right sign. So rev-vdW-DF2 missed our pass mark (0.2 eV and 25%, with differences under 50% off and 85% right in sign). Trends between faces are barely tested. No measured case had a halogen, a precursor or a large ligand, or was on Mo or a compound.", "A random 75 early fragments were searched again, about three times as hard and from another seed. In rev-vdW-DF2 that found a state over 0.1 eV lower (3% of a mean formation energy) in 6 of them, by at most 0.8 eV. The larger ones among them had had about 50 to 65 starts on PET-MAD, where later ones have 112."], "first_starts_that_became_something_else_on_PET-MAD": {"cyclo[CH(CH2CHC)CHCHCHCH]*": 4, "cyclo[CCHCH2CHCHCHCHCH]*": 4, "CHCHCHCHCHCH2CCH*": 3, "cyclo[CCH(CHCHCH)CHCH2CH]*": 2, "others": 5}, "formation_energy_eV": {"reaction": "8 CH4(g) → CHCHCHCHCHCH2CHC* + 12 H2(g)", "rev-vdW-DF2": 8.14, "r²SCAN+rVV10": 9.22, "optB88-vdW": 7.89, "RPBE": 10.46, "range": "2.57 eV, 29% of their mean size (1.33 eV without RPBE)", "signs": "agree"}, "in_rev-vdW-DF2": {"bonded": "C to 3 Al; C to 1 Al (×3); C to 2 Al", "bonds_to_the_slab_Å": {"C1–Al(s)": [2.01, 2.05, 2.11], "C2–Al(s)": [2.53], "C7–Al(s)": [2.09], "C13–Al(s)": [2.09], "C15–Al(s)": [1.99, 2.02]}, "own_bonds_Å": {"C1–C2": 1.38, "C2–C4": 1.51, "C4–C7": 1.54, "C7–C9": 1.47, "C9–C11": 1.37, "C11–C13": 1.47, "C13–C15": 1.52}, "bader_charge_e": -4.29, "bader_charges_e": {"C1": -1.68, "C2": -0.11, "C4": 0.04, "C7": -0.51, "C9": -0.12, "C11": -0.07, "C13": -0.49, "C15": -1.33}, "work_function_eV": {"clean": 4.06, "with_it": 3.98}, "largest_move_of_a_slab_atom_Å": 0.53, "poses_and_their_eV_above_it_on_the_structures_mesh": [["C to 3 Al; C to 1 Al (×3); C to 2 Al", 0.0], ["C to 3 Al; C to 1 Al (×4); C to 2 Al", 0.29], ["C to 3 Al; C to 1 Al (×2); C to 2 Al", 0.35], ["C to 3 Al; C to 1 Al; C to 2 Al", 0.47]], "structure_Å": "C1 0.00 0.00 1.27; C2 0.80 -0.06 2.40; H3 0.89 -1.02 2.94; C4 1.38 1.14 3.11; H5 0.54 1.84 3.28; H6 1.72 0.81 4.11; C7 2.51 1.94 2.45; H8 2.54 2.95 2.90; C9 3.85 1.32 2.46; H10 4.68 2.03 2.29; C11 4.17 -0.01 2.54; H12 3.39 -0.70 2.91; C13 5.39 -0.62 2.02; H14 5.76 -1.47 2.63; C15 6.47 0.29 1.45; H16 6.98 0.92 2.20; Al(s) 1.62 -0.64 0.07; Al(s) -1.24 -1.31 0.30; Al(s) -0.48 1.51 0.04; Al(s) 2.46 2.40 0.42; Al(s) 4.61 -1.53 0.31; Al(s) 7.73 -0.58 0.18; Al(s) 5.58 1.47 0.07"}, "run_times": ["a search for a fragment's poses with the learned potential PET-MAD (104 atoms): 1,006 s on 16 vCPUs (Intel Xeon).", "relaxations with a learned potential, and not DFT (104 atoms): 27 s on one shared H100.", "rev-vdW-DF2 relaxation of a slab, 5 runs (88 to 104 atoms): 45 to 617 s each on 16 vCPUs (AMD EPYC, Intel Xeon).", "rev-vdW-DF2 single point on a slab, with a search for lower electronic states, 3 runs (88 to 104 atoms): 29 to 356 s each on 16 vCPUs (AMD EPYC, Intel Xeon).", "r²SCAN+rVV10 single point on a slab, with a search for lower electronic states, 2 runs (88 to 104 atoms): 112 to 175 s each on 16 vCPUs (AMD EPYC).", "optB88-vdW single point on a slab, with a search for lower electronic states, 2 runs (88 to 104 atoms): 32 to 109 s each on 16 vCPUs (AMD EPYC, Intel Xeon).", "RPBE single point on a slab, with a search for lower electronic states, 2 runs (88 to 104 atoms): 34 to 54 s each on 16 vCPUs (AMD EPYC).", "rev-vdW-DF2 force constants of an adsorbate by finite differences in the DFT code, 3 runs (104 atoms): 712 to 1,319 s each on 16 vCPUs (AMD EPYC, Intel Xeon)."]}